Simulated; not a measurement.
{"material": "β-Al₀.₂₅Ga₁.₇₅O₃/β-Al₁.₂₅Ga₀.₇₅O₃ on β-Al₁.₅Ga₀.₅O₃(010)", "family": "junctions of β-Ga₂O₃'s alloys", "design": {"substrate": "beta-Al1.5Ga0.5O3", "face": "010", "first": "beta-Al0.25Ga1.75O3", "second": "beta-Al1.25Ga0.75O3"}, "junction": "β-Al₀.₂₅Ga₁.₇₅O₃/β-Al₁.₂₅Ga₀.₇₅O₃ on β-Al₁.₅Ga₀.₅O₃(010)", "structure": "β-gallia", "substrate": "β-Al₁.₅Ga₀.₅O₃", "face": "(010)", "method": {"program": "dft", "version": "0.2.0 for most permittivities and relaxations of superlattices", "settings": "PAW at 520 eV. Each layer is relaxed in r²SCAN as a strained bulk crystal. Its band edges are those of a dielectric-dependent hybrid, which is PBE0 with its share of exact exchange set once to the inverse of the layer's electronic permittivity in r²SCAN. r²SCAN adds the shifts from a finer k-mesh and from spin–orbit coupling. The potentials at the atoms of an r²SCAN superlattice line up the two layers, whose middles are held while the interfaces relax, and the barriers are the mean of its two interfaces'."}, "check_against_measurements": {"summary": "The barrier for electrons was compared with 10 measured junctions of β-(Al,Ga)₂O₃ on β-Ga₂O₃ (Bhuiyan et al., 2020, 2021 and 2023; Wakabayashi et al., 2018), each a valence offset from photoemission plus measured gaps, with up to 52% Al, which was rounded to eighths. Its mean error was 0.07 eV in a value and 0.12 eV in a change between two junctions, but nine of the ten come from one laboratory and are uncertain by 0.15 to 0.2 eV, and four are on (100), which isn't offered here since its calculated value depends by up to 0.2 eV on where the alloy's cell is cut. The barrier for holes, on which the type of alignment rests, failed its check, and the face's effect, alloys with In or more Al, other substrates and the gaps are unchecked.", "properties": {"barrier for electrons": {"bar": "met", "least_change_taken_as_resolved": "0.2 eV"}}, "failed": {"barrier for holes": "an error in a change of 0.133 eV, against a bar of 0.06 and 0.125 for predicting no change"}}, "warnings": "An alloy is one small ordered cell, the interfaces are undoped, and the atoms don't vibrate. Whether a layer could be grown, or would relax its strain, separate or take another structure, is untested.", "definitions": "The barrier for electrons is the second layer's conduction edge less the first's, and that for holes is the first's valence edge less the second's. Of the four methods, the last is the result, and the only one that the check against measurements speaks of. The substrate only sets the lattice in the plane. Strain is positive under tension, against a lattice that in an alloy is interpolated linearly between calculated ones.", "barriers_from_the_first_layer_into_the_second_eV": {"r²SCAN": {"electrons": 1.054, "holes": -0.158}, "HSE06": {"electrons": 1.009, "holes": -0.114}, "dielectric-dependent hybrid": {"electrons": 1.148, "holes": 0.135}, "that hybrid with spin–orbit coupling": {"electrons": 1.148, "holes": 0.135}}, "calculated_alignment": "straddling (type I)", "layers": [{"material": "β-Al₀.₂₅Ga₁.₇₅O₃", "is_an_ordered_model_of_an_alloy": true, "strains_along_the_cell_vectors_in_the_plane_percent": [-2.04, -2.29], "principal_strains_in_the_plane_percent": [-2.38, -2.01], "strain_along_the_growth_percent": 1.21, "mean_bonds_A": {"Al–O": 1.929, "Ga–O": 1.978, "Ga–O in tetrahedra": 1.829}, "electronic_permittivity_r2scan": 3.63, "share_of_exact_exchange": 0.275, "orbitals_of_the_edges_r2scan": {"valence": {"O 2p": 0.984, "Ga 3d": 0.013}, "conduction": {"O 2s": 0.323, "O 2p": 0.028, "Al 3s": 0.039, "Ga 4s": 0.604}}, "gap_eV": {"r²SCAN": 3.399, "HSE06": 4.544, "dielectric-dependent hybrid": 5.527, "that hybrid with spin–orbit coupling": 5.528}, "structure_before_relaxing_A": {"symbols": ["O", "O", "O", "O", "O", "O", "O", "O", "O", "O", "O", "O", "Al", "Ga", "Ga", "Ga", "Ga", "Ga", "Ga", "Ga"], "cell": [[5.667, 0.0, 0.0], [-2.881247, 11.565508, 0.0], [0.0, 0.0, 3.063527]], "positions": [[0.147964, 1.908309, 0.0], [2.692065, 2.000833, 0.0], [0.027321, 5.736492, 0.0], [2.758433, 5.829016, 0.0], [0.093688, 9.564675, 0.0], [2.637789, 9.657199, 0.0], [4.199056, 0.046262, 1.531764], [1.534311, 3.781921, 1.531764], [4.078412, 3.874445, 1.531764], [-1.292659, 7.691063, 1.531764], [1.251442, 7.783587, 1.531764], [-1.413303, 11.519246, 1.531764], [2.907938, 3.932273, 0.0], [-0.122185, 7.633235, 0.0], [1.318439, 1.850481, 1.531764], [1.467315, 9.715027, 1.531764], [4.245953, 1.040896, 0.0], [-1.4602, 10.524612, 0.0], [-0.019576, 4.741858, 1.531764], [2.805329, 6.82365, 1.531764]]}, "structure_after_relaxing_A": {"symbols": ["O", "O", "O", "O", "O", "O", "O", "O", "O", "O", "O", "O", "Al", "Ga", "Ga", "Ga", "Ga", "Ga", "Ga", "Ga"], "cell": [[5.667, 0.0, 0.0], [-2.881247, 11.565508, 0.0], [0.0, 0.0, 3.059599]], "positions": [[0.141196, 1.979316, 0.0], [2.697325, 2.05233, 0.0], [0.00432, 5.717065, 0.0], [2.779562, 5.757926, 0.0], [0.111745, 9.570576, 0.0], [2.657039, 9.631984, 0.0], [4.222265, 0.054641, 1.5298], [1.581774, 3.818736, 1.5298], [4.028799, 3.865379, 1.5298], [-1.31992, 7.702935, 1.5298], [1.239798, 7.752505, 1.5298], [-1.419409, 11.547343, 1.5298], [2.907637, 3.932029, 0.0], [-0.1404, 7.612265, 0.0], [1.324174, 1.877549, 1.5298], [1.484141, 9.708333, 1.5298], [4.24556, 1.059366, 0.0], [-1.446886, 10.539587, 0.0], [-0.034701, 4.710467, 1.5298], [2.793514, 6.76475, 1.5298]]}}, {"material": "β-Al₁.₂₅Ga₀.₇₅O₃", "is_an_ordered_model_of_an_alloy": true, "strains_along_the_cell_vectors_in_the_plane_percent": [-0.4, -0.47], "principal_strains_in_the_plane_percent": [-0.48, -0.4], "strain_along_the_growth_percent": -0.35, "mean_bonds_A": {"Al–O": 1.923, "Al–O in tetrahedra": 1.778, "Ga–O in tetrahedra": 1.831}, "electronic_permittivity_r2scan": 3.24, "share_of_exact_exchange": 0.309, "orbitals_of_the_edges_r2scan": {"valence": {"O 2p": 0.981, "Al 3p": 0.006, "Ga 4p": 0.005}, "conduction": {"O 2s": 0.31, "O 2p": 0.066, "Al 3s": 0.23, "Al 3p": 0.005, "Ga 4s": 0.381, "Ga 4p": 0.008}}, "gap_eV": {"r²SCAN": 4.295, "HSE06": 5.439, "dielectric-dependent hybrid": 6.81, "that hybrid with spin–orbit coupling": 6.81}, "structure_before_relaxing_A": {"symbols": ["O", "O", "O", "O", "O", "O", "O", "O", "O", "O", "O", "O", "Al", "Al", "Al", "Al", "Al", "Ga", "Ga", "Ga"], "cell": [[5.667, 0.0, 0.0], [-2.881247, 11.565508, 0.0], [0.0, 0.0, 2.96588]], "positions": [[0.147964, 1.908309, 0.0], [2.692065, 2.000833, 0.0], [0.027321, 5.736492, 0.0], [2.758433, 5.829016, 0.0], [0.093688, 9.564675, 0.0], [2.637789, 9.657199, 0.0], [4.199056, 0.046262, 1.48294], [1.534311, 3.781921, 1.48294], [4.078412, 3.874445, 1.48294], [-1.292659, 7.691063, 1.48294], [1.251442, 7.783587, 1.48294], [-1.413303, 11.519246, 1.48294], [2.907938, 3.932273, 0.0], [-0.122185, 7.633235, 0.0], [1.318439, 1.850481, 1.48294], [1.467315, 9.715027, 1.48294], [4.245953, 1.040896, 0.0], [-1.4602, 10.524612, 0.0], [-0.019576, 4.741858, 1.48294], [2.805329, 6.82365, 1.48294]]}, "structure_after_relaxing_A": {"symbols": ["O", "O", "O", "O", "O", "O", "O", "O", "O", "O", "O", "O", "Al", "Al", "Al", "Al", "Al", "Ga", "Ga", "Ga"], "cell": [[5.667, 0.0, 0.0], [-2.881247, 11.565508, 0.0], [0.0, 0.0, 2.947759]], "positions": [[0.148091, 1.857936, 0.0], [2.713547, 1.986836, 0.0], [0.025316, 5.807509, 0.0], [2.76397, 5.750208, 0.0], [0.116901, 9.563309, 0.0], [2.585223, 9.676298, 0.0], [4.209468, 0.060603, 1.47388], [1.547841, 3.732345, 1.47388], [4.047773, 3.856796, 1.47388], [-1.257686, 7.716223, 1.47388], [1.236699, 7.820304, 1.47388], [-1.40775, 11.57347, 1.47388], [2.89181, 3.89717, 0.0], [-0.090232, 7.651351, 0.0], [1.325219, 1.83513, 1.47388], [1.435944, 9.752581, 1.47388], [4.249065, 1.041371, 0.0], [-1.473723, 10.513733, 0.0], [-0.023222, 4.730386, 1.47388], [2.813278, 6.831522, 1.47388]]}}], "superlattice": {"thicknesses_A": {"β-Al₀.₂₅Ga₁.₇₅O₃": 10.7, "β-Al₁.₂₅Ga₀.₇₅O₃": 10.3}, "atoms_held": [2, 5, 9, 12, 16, 19, 22, 25, 29, 32, 36, 39, 44, 47, 50, 53, 58, 61, 64, 67, 71, 74, 78, 81, 85, 88, 93, 96, 100, 103, 107, 110, 113, 116, 121, 124, 127, 130, 135, 138], "structure_before_relaxing_A": {"symbols": ["O", "O", "O", "O", "O", "O", "O", "O", "O", "O", "O", "O", "O", "O", "O", "O", "O", "O", "O", "O", "O", "O", "O", "O", "O", "O", "O", "O", "O", "O", "O", "O", "O", "O", "O", "O", "O", "O", "O", "O", "O", "O", "Al", "Al", "Al", "Al", "Ga", "Ga", "Ga", "Ga", "Ga", "Ga", "Ga", "Ga", "Ga", "Ga", "Ga", "Ga", "Ga", "Ga", "Ga", "Ga", "Ga", "Ga", "Ga", "Ga", "Ga", "Ga", "Ga", "Ga", "O", "O", "O", "O", "O", "O", "O", "O", "O", "O", "O", "O", "O", "O", "O", "O", "O", "O", "O", "O", "O", "O", "O", "O", "O", "O", "O", "O", "O", "O", "O", "O", "O", "O", "O", "O", "O", "O", "O", "O", "O", "O", "Al", "Al", "Al", "Al", "Al", "Al", "Al", "Al", "Al", "Al", "Al", "Al", "Al", "Al", "Al", "Al", "Al", "Ga", "Ga", "Ga", "Ga", "Ga", "Ga", "Ga", "Ga", "Ga", "Ga", "Ga"], "cell": [[5.667, 0.0, 0.0], [-2.881247, 11.565508, 0.0], [0.0, 0.0, 21.025753]], "positions": [[0.141196, 1.979316, -0.0], [0.141196, 1.979316, 3.059599], [0.141196, 1.979316, 6.119198], [0.141196, 1.979316, 9.178797], [2.697325, 2.05233, 3.059599], [2.697325, 2.05233, 6.119198], [2.697325, 2.05233, 9.178797], [0.00432, 5.717065, -0.0], [0.00432, 5.717065, 3.059599], [0.00432, 5.717065, 6.119198], [0.00432, 5.717065, 9.178797], [2.779562, 5.757926, 3.059599], [2.779562, 5.757926, 6.119198], [2.779562, 5.757926, 9.178797], [0.111745, 9.570576, -0.0], [0.111745, 9.570576, 3.059599], [0.111745, 9.570576, 6.119198], [0.111745, 9.570576, 9.178797], [2.657039, 9.631984, 3.059599], [2.657039, 9.631984, 6.119198], [2.657039, 9.631984, 9.178797], [4.222265, 0.054641, 1.5298], [4.222265, 0.054641, 4.589399], [4.222265, 0.054641, 7.648998], [1.581774, 3.818736, 1.5298], [1.581774, 3.818736, 4.589399], [1.581774, 3.818736, 7.648998], [1.581774, 3.818736, 10.708597], [4.028799, 3.865379, 1.5298], [4.028799, 3.865379, 4.589399], [4.028799, 3.865379, 7.648998], [-1.31992, 7.702935, 1.5298], [-1.31992, 7.702935, 4.589399], [-1.31992, 7.702935, 7.648998], [-1.31992, 7.702935, 10.708597], [1.239798, 7.752505, 1.5298], [1.239798, 7.752505, 4.589399], [1.239798, 7.752505, 7.648998], [-1.419409, 11.547343, 1.5298], [-1.419409, 11.547343, 4.589399], [-1.419409, 11.547343, 7.648998], [-1.419409, 11.547343, 10.708597], [2.907637, 3.932029, -0.0], [2.907637, 3.932029, 3.059599], [2.907637, 3.932029, 6.119198], [2.907637, 3.932029, 9.178797], [-0.1404, 7.612265, 3.059599], [-0.1404, 7.612265, 6.119198], [-0.1404, 7.612265, 9.178797], [1.324174, 1.877549, 1.5298], [1.324174, 1.877549, 4.589399], [1.324174, 1.877549, 7.648998], [1.484141, 9.708333, 1.5298], [1.484141, 9.708333, 4.589399], [1.484141, 9.708333, 7.648998], [1.484141, 9.708333, 10.708597], [4.24556, 1.059366, -0.0], [4.24556, 1.059366, 3.059599], [4.24556, 1.059366, 6.119198], [4.24556, 1.059366, 9.178797], [-1.446886, 10.539587, 3.059599], [-1.446886, 10.539587, 6.119198], [-1.446886, 10.539587, 9.178797], [-0.034701, 4.710467, 1.5298], [-0.034701, 4.710467, 4.589399], [-0.034701, 4.710467, 7.648998], [2.793514, 6.76475, 1.5298], [2.793514, 6.76475, 4.589399], [2.793514, 6.76475, 7.648998], [2.793514, 6.76475, 10.708597], [0.148091, 1.857936, 12.182476], [0.148091, 1.857936, 15.130235], [0.148091, 1.857936, 18.077994], [2.713547, 1.986836, 12.182476], [2.713547, 1.986836, 15.130235], [2.713547, 1.986836, 18.077994], [2.713547, 1.986836, -0.0], [0.025316, 5.807509, 12.182476], [0.025316, 5.807509, 15.130235], [0.025316, 5.807509, 18.077994], [2.76397, 5.750208, 12.182476], [2.76397, 5.750208, 15.130235], [2.76397, 5.750208, 18.077994], [2.76397, 5.750208, -0.0], [0.116901, 9.563309, 12.182476], [0.116901, 9.563309, 15.130235], [0.116901, 9.563309, 18.077994], [2.585223, 9.676298, 12.182476], [2.585223, 9.676298, 15.130235], [2.585223, 9.676298, 18.077994], [2.585223, 9.676298, -0.0], [4.209468, 0.060603, 10.708597], [4.209468, 0.060603, 13.656356], [4.209468, 0.060603, 16.604115], [4.209468, 0.060603, 19.551874], [1.547841, 3.732345, 13.656356], [1.547841, 3.732345, 16.604115], [1.547841, 3.732345, 19.551874], [4.047773, 3.856796, 10.708597], [4.047773, 3.856796, 13.656356], [4.047773, 3.856796, 16.604115], [4.047773, 3.856796, 19.551874], [-1.257686, 7.716223, 13.656356], [-1.257686, 7.716223, 16.604115], [-1.257686, 7.716223, 19.551874], [1.236699, 7.820304, 10.708597], [1.236699, 7.820304, 13.656356], [1.236699, 7.820304, 16.604115], [1.236699, 7.820304, 19.551874], [1.473497, 0.007962, 13.656356], [1.473497, 0.007962, 16.604115], [1.473497, 0.007962, 19.551874], [2.89181, 3.89717, 12.182476], [2.89181, 3.89717, 15.130235], [2.89181, 3.89717, 18.077994], [-0.090232, 7.651351, 12.182476], [-0.090232, 7.651351, 15.130235], [-0.090232, 7.651351, 18.077994], [-0.090232, 7.651351, -0.0], [1.325219, 1.83513, 10.708597], [1.325219, 1.83513, 13.656356], [1.325219, 1.83513, 16.604115], [1.325219, 1.83513, 19.551874], [1.435944, 9.752581, 13.656356], [1.435944, 9.752581, 16.604115], [1.435944, 9.752581, 19.551874], [4.249065, 1.041371, 12.182476], [4.249065, 1.041371, 15.130235], [4.249065, 1.041371, 18.077994], [-1.473723, 10.513733, 12.182476], [-1.473723, 10.513733, 15.130235], [-1.473723, 10.513733, 18.077994], [-1.473723, 10.513733, -0.0], [-0.023222, 4.730386, 10.708597], [-0.023222, 4.730386, 13.656356], [-0.023222, 4.730386, 16.604115], [-0.023222, 4.730386, 19.551874], [2.813278, 6.831522, 13.656356], [2.813278, 6.831522, 16.604115], [2.813278, 6.831522, 19.551874]]}, "structure_after_relaxing_A": {"symbols": ["O", "O", "O", "O", "O", "O", "O", "O", "O", "O", "O", "O", "O", "O", "O", "O", "O", "O", "O", "O", "O", "O", "O", "O", "O", "O", "O", "O", "O", "O", "O", "O", "O", "O", "O", "O", "O", "O", "O", "O", "O", "O", "Al", "Al", "Al", "Al", "Ga", "Ga", "Ga", "Ga", "Ga", "Ga", "Ga", "Ga", "Ga", "Ga", "Ga", "Ga", "Ga", "Ga", "Ga", "Ga", "Ga", "Ga", "Ga", "Ga", "Ga", "Ga", "Ga", "Ga", "O", "O", "O", "O", "O", "O", "O", "O", "O", "O", "O", "O", "O", "O", "O", "O", "O", "O", "O", "O", "O", "O", "O", "O", "O", "O", "O", "O", "O", "O", "O", "O", "O", "O", "O", "O", "O", "O", "O", "O", "O", "O", "Al", "Al", "Al", "Al", "Al", "Al", "Al", "Al", "Al", "Al", "Al", "Al", "Al", "Al", "Al", "Al", "Al", "Ga", "Ga", "Ga", "Ga", "Ga", "Ga", "Ga", "Ga", "Ga", "Ga", "Ga"], "cell": [[5.667, 0.0, 0.0], [-2.881247, 11.565508, 0.0], [0.0, 0.0, 21.025753]], "positions": [[0.161229, 1.942825, -0.029863], [0.13872, 1.975411, 3.060036], [0.141196, 1.979316, 6.119198], [0.173961, 1.951381, 9.229356], [2.69286, 2.053357, 3.059626], [2.697325, 2.05233, 6.119198], [2.68133, 2.041288, 9.212978], [0.014482, 5.791915, 0.041979], [0.009895, 5.730841, 3.068772], [0.00432, 5.717065, 6.119198], [0.010653, 5.728701, 9.159301], [2.785083, 5.768998, 3.05429], [2.779562, 5.757926, 6.119198], [2.774969, 5.75943, 9.169563], [0.106085, 9.542858, -0.025841], [0.112449, 9.566428, 3.056773], [0.111745, 9.570576, 6.119198], [0.111196, 9.582011, 9.175311], [2.656122, 9.613407, 3.052567], [2.657039, 9.631984, 6.119198], [2.660084, 9.638437, 9.179613], [4.216546, 0.054841, 1.529483], [4.222265, 0.054641, 4.589399], [4.22903, 0.068076, 7.661504], [1.574679, 3.81454, 1.535937], [1.581774, 3.818736, 4.589399], [1.578561, 3.814177, 7.652682], [1.5565, 3.753456, 10.695367], [4.038854, 3.863868, 1.544892], [4.028799, 3.865379, 4.589399], [4.029251, 3.853717, 7.646977], [-1.286775, 7.710403, 1.474125], [-1.31992, 7.702935, 4.589399], [-1.321767, 7.708484, 7.650877], [-1.291123, 7.711963, 10.740261], [1.232454, 7.761099, 1.480976], [1.239798, 7.752505, 4.589399], [1.239148, 7.761151, 7.650375], [-1.42544, 11.533827, 1.549845], [-1.419409, 11.547343, 4.589399], [-1.41379, 11.553846, 7.634154], [-1.414413, 11.589937, 10.663744], [2.899788, 3.924196, 0.036058], [2.906316, 3.933386, 3.06165], [2.907637, 3.932029, 6.119198], [2.899032, 3.922828, 9.167271], [-0.145851, 7.620266, 3.046437], [-0.1404, 7.612265, 6.119198], [-0.141204, 7.624013, 9.18399], [1.311141, 1.866477, 1.521897], [1.324174, 1.877549, 4.589399], [1.314377, 1.876593, 7.664102], [1.483219, 9.714336, 1.517373], [1.484141, 9.708333, 4.589399], [1.483209, 9.718445, 7.649404], [1.478099, 9.737235, 10.700502], [4.246189, 1.049329, -0.012102], [4.239602, 1.061923, 3.057752], [4.24556, 1.059366, 6.119198], [4.251894, 1.073671, 9.19968], [-1.451005, 10.530666, 3.071993], [-1.446886, 10.539587, 6.119198], [-1.447176, 10.556955, 9.163193], [-0.032753, 4.733857, 1.536291], [-0.034701, 4.710467, 4.589399], [-0.038778, 4.709432, 7.643103], [2.808335, 6.79306, 1.53387], [2.793514, 6.76475, 4.589399], [2.790196, 6.771193, 7.643682], [2.80563, 6.793922, 10.681503], [0.161272, 1.875279, 12.175962], [0.148091, 1.857936, 15.130235], [0.150785, 1.863166, 18.076319], [2.716706, 1.998388, 12.167231], [2.713547, 1.986836, 15.130235], [2.71686, 1.994303, 18.085089], [2.683375, 2.037237, -0.010847], [0.014926, 5.789898, 12.160779], [0.025316, 5.807509, 15.130235], [0.024398, 5.80055, 18.083935], [2.761899, 5.742375, 12.174905], [2.76397, 5.750208, 15.130235], [2.767783, 5.757116, 18.083228], [2.769784, 5.755652, 0.029893], [0.102488, 9.550776, 12.225291], [0.116901, 9.563309, 15.130235], [0.111761, 9.555731, 18.077166], [2.629513, 9.665056, 12.240673], [2.585223, 9.676298, 15.130235], [2.594487, 9.666256, 18.069993], [2.617824, 9.663653, -0.042969], [4.215142, 0.083477, 10.742424], [4.213488, 0.069609, 13.655198], [4.209468, 0.060603, 16.604115], [4.205301, 0.019916, 19.495139], [1.548701, 3.734331, 13.655953], [1.547841, 3.732345, 16.604115], [1.553534, 3.75733, 19.546471], [4.0346, 3.865633, 10.667544], [4.048164, 3.850919, 13.646636], [4.047773, 3.856796, 16.604115], [4.044782, 3.870714, 19.572525], [-1.255792, 7.693888, 13.664586], [-1.257686, 7.716223, 16.604115], [-1.251634, 7.691214, 19.557168], [1.233151, 7.76744, 10.729731], [1.234858, 7.810432, 13.660447], [1.236699, 7.820304, 16.604115], [1.236044, 7.803649, 19.555306], [1.480901, 0.021411, 13.654737], [1.473497, 0.007962, 16.604115], [1.471349, 0.026952, 19.577863], [2.892475, 3.904954, 12.164965], [2.89181, 3.89717, 15.130235], [2.893455, 3.912222, 18.087012], [-0.098314, 7.636843, 12.193308], [-0.090232, 7.651351, 15.130235], [-0.095162, 7.642295, 18.076756], [-0.099069, 7.634177, 0.009824], [1.343777, 1.864599, 10.706485], [1.327643, 1.844889, 13.661393], [1.325219, 1.83513, 16.604115], [1.340892, 1.861706, 19.535324], [1.434124, 9.751081, 13.666787], [1.435944, 9.752581, 16.604115], [1.435818, 9.725507, 19.537464], [4.259476, 1.071224, 12.199308], [4.249065, 1.041371, 15.130235], [4.25193, 1.049354, 18.064248], [-1.453566, 10.543431, 12.165382], [-1.473723, 10.513733, 15.130235], [-1.472489, 10.525145, 18.09562], [-1.454884, 10.52106, 0.027229], [-0.026862, 4.71457, 10.678891], [-0.024489, 4.73312, 13.650799], [-0.023222, 4.730386, 16.604115], [-0.023197, 4.737476, 19.572007], [2.810578, 6.826617, 13.650463], [2.813278, 6.831522, 16.604115], [2.814695, 6.825041, 19.568811]]}}, "run_times": ["r²SCAN relaxation of a strained layer in the DFT code, 2 runs (20 atoms): 30 to 50 s each on 16 vCPUs (AMD EPYC, Intel Xeon).", "r²SCAN bands and permittivity of a strained layer in the DFT code, 2 runs (20 atoms): 92 to 127 s each on 16 vCPUs (AMD EPYC, Intel Xeon).", "r²SCAN, HSE06, dielectric-dependent hybrid and spin–orbit levels of a strained layer in the DFT code, 2 runs (20 atoms): 66 to 105 s each on 16 vCPUs (AMD EPYC, Intel Xeon).", "r²SCAN relaxation of the superlattice (140 atoms): 154 s on 16 vCPUs (Intel Xeon)."]}